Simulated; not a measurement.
{"material": "amorphous SiO₂/largely crystalline HfO₂ with an oxide layer of 75% Ti and 25% Ge", "family": "dipole layers between amorphous silica and largely crystalline hafnia", "design": {"dopant": "Ti", "codopant": "Ge", "share": 25}, "added_cations_1e14_per_cm2": {"Ge": 1.81, "Ti": 5.44}, "method": "Learned potentials made this structure. NEP89 quenched the two films, and PET-MAD relaxed them, and then, with every mass set to 25 u, melted the middle of the stack at 5000 K, held it at 3200 K for 4.5 ps, cooled it to 1400 K in 9 ps and then to 100 K, and relaxed it. r²SCAN at 500 eV (PAW, Γ point, dipole correction) then relaxed it for up to 12 steps, towards 0.12 eV/Å. Atoms tagged 0 stayed where the potentials put them, and those tagged 2 moved as one body. The undoped stacks' and crystalline oxides' values were calculated beforehand in the DFT code, with the same PAW files. A threshold shift is the vacuum step of a blank, which is the same stack with a layer of HfO₂, less this stack's.", "check_against_measurements": "This method missed its check: for six elements, differences between mean shifts were 0.32 V off, where 0.25 was allowed and predicting no change gives 0.44. That supports a large change's direction, and not its size. The other quantities are unchecked. No measured shift was compared for Ge. Measured with Ti alone, in other stacks: about +0.25 V for 1 nm of its oxide (Maeng et al., Applied Physics Letters 96, 082905, 2010).", "limits": "There is no silicon channel, gate metal or fixed charge, and the layer was put at the interface by hand. The potentials have no explicit long-range electrostatics. PET-MAD's energies favour large dipoles more than r²SCAN's do, so it probably exaggerates differences between layers. The slab's free faces can set its gap. The melt's height is fixed by an assumed volume for each oxide, which the added thickness mostly repeats.", "note": "This is one small glass. Its step scatters from glass to glass by 0.6 to 1.2 V, depending on the layer, so only the mean of many is a prediction. A state's shares are as the DFT code divides it among the atoms, and another division would give other shares.", "zero_of_the_shifts": "The blank only adds HfO₂ to HfO₂, which should shift nothing, yet its vacuum step lies 0.26 ± 0.05 V from that of the stack with no layer, for an unknown cause. So the zero of these shifts is unsure by about that much, and those from the blank were mostly more negative than the measured ones. This layer's mean shift is negative from the blank and positive from the stack with no layer, so the calculation doesn't show which way it moves a threshold.", "threshold_shift_of_all_cells_V": {"mean": -0.078, "standard_error": 0.054, "cells": 124, "mean_from_the_stack_with_no_layer": 0.187}, "r2SCAN": {"vacuum_step_hafnia_less_silica_eV": -1.528, "slab_gap_eV": 3.149, "highest_filled_state_shares": {"O": 0.95, "Si": 0.0, "Hf": 0.05, "Ge": 0.0, "Ti": 0.0}, "lowest_empty_state_shares": {"O": 0.19, "Si": 0.0, "Hf": 0.05, "Ge": 0.0, "Ti": 0.75}, "threshold_shift_V": -0.174, "largest_force_left_eV_per_angstrom": 0.087, "dopants": {"Ge": {"effective_coordination_number": 3.93, "oxygen_bond_angstrom": 1.74, "share_of_its_oxygens_on_Si": 0.25, "share_of_its_oxygens_on_Hf": 0.62}, "Ti": {"effective_coordination_number": 4.08, "oxygen_bond_angstrom": 1.841, "share_of_its_oxygens_on_Si": 0.48, "share_of_its_oxygens_on_Hf": 0.29}}, "Si_O_Si_bridges": 42, "oxygens_on_one_Si": 12, "O_O_bonds": 0}, "structure_from_the_learned_potentials": {"cell_angstrom": [10.5, 10.5, 29.0], "elements": "O O O O O Si Si Si Si O Si Si O O O O O O O O Si Si O O Si Si O O O O Si O O Si Si O O Si O O Si Si Si Si O Si O O O O O O Si Si O O O Si O O O O O Si O O O O O Si O O Hf O Hf Hf Hf Hf O O O O O O O O O O O Hf O O O O O O O O O O O O O O Hf Hf Hf O O O O O Hf Hf Hf O O O O O Hf Hf Hf Hf Hf Hf O Hf O Hf Hf O O O O O Hf Hf O O Hf O O O O Ge O O Ge O O O Ti O Ti Ti O O O Ti O O Ti O O O Ti O", "tags": "011010011110010011100101011000111100001111111011100001110000000000111001221111211121211221222121121212211212212121211212122122221122111121222112111111111111111111111111", "positions_angstrom": [[1.5, 6.109, 8.635], [0.252, 1.705, 11.766], [0.993, 9.881, 10.869], [9.453, 1.032, 5.308], [10.247, 8.558, 12.814], [4.208, 8.184, 6.313], [9.647, 2.476, 6.103], [1.06, 3.714, 14.829], [0.584, 8.445, 11.428], [3.592, 9.178, 10.325], [8.187, 4.576, 9.595], [3.072, 6.487, 8.502], [7.533, 4.379, 8.004], [10.032, 5.856, 12.418], [8.498, 3.562, 5.689], [2.8, 2.696, 7.627], [1.825, 1.472, 9.683], [1.532, 4.384, 11.166], [4.367, 7.664, 12.41], [9.347, 2.106, 7.666], [7.524, 4.675, 6.418], [10.477, 4.4, 11.84], [7.769, 8.031, 7.747], [6.818, 5.191, 18.13], [6.704, 9.218, 7.777], [10.498, 6.689, 8.943], [8.686, 5.601, 14.898], [3.265, 4.152, 5.543], [8.193, 6.123, 6.033], [9.105, 8.671, 5.507], [3.054, 3.744, 11.343], [4.13, 3.3, 10.115], [9.526, 0.683, 9.741], [5.459, 3.856, 11.021], [9.963, 10.041, 5.819], [0.976, 9.902, 5.3], [5.645, 8.907, 6.592], [2.952, 1.328, 8.492], [5.277, 0.325, 11.212], [2.871, 2.43, 12.278], [4.296, 7.957, 13.99], [3.419, 7.772, 11.11], [0.507, 0.837, 10.434], [5.982, 1.144, 12.381], [9.246, 5.722, 9.239], [2.338, 2.895, 6.07], [6.242, 2.639, 11.786], [3.682, 6.624, 10.002], [4.329, 4.648, 11.976], [3.351, 7.867, 7.666], [0.69, 3.065, 5.938], [9.98, 10.101, 7.442], [4.397, 5.188, 6.181], [4.822, 10.114, 9.868], [5.945, 9.168, 9.209], [1.524, 10.411, 13.593], [5.934, 4.643, 5.978], [2.359, 10.478, 5.915], [3.961, 5.355, 7.749], [3.424, 9.337, 5.493], [2.252, 0.192, 7.547], [2.692, 1.472, 5.32], [4.458, 0.77, 8.755], [8.807, 7.499, 6.64], [10.143, 7.243, 7.503], [4.354, 6.725, 5.566], [10.393, 7.734, 10.151], [9.25, 3.884, 10.796], [6.718, 4.674, 10.356], [9.003, 0.622, 8.223], [7.481, 0.161, 7.793], [1.942, 7.622, 11.718], [4.028, 4.984, 23.271], [5.178, 3.233, 23.696], [8.427, 8.495, 19.635], [5.815, 3.371, 18.057], [8.262, 1.35, 16.175], [0.46, 10.388, 18.335], [10.428, 3.243, 23.7], [4.367, 0.436, 18.78], [7.029, 1.44, 18.017], [1.634, 3.244, 20.048], [2.736, 3.241, 23.647], [1.548, 6.52, 20.03], [5.499, 4.985, 21.882], [5.031, 4.04, 14.557], [7.07, 8.358, 18.131], [5.498, 8.486, 21.88], [10.425, 10.242, 23.695], [5.971, 10.116, 18.022], [7.983, 10.24, 23.645], [8.025, 8.49, 21.688], [5.499, 1.488, 21.877], [9.654, 1.451, 17.803], [2.734, 10.238, 23.643], [1.638, 10.425, 19.926], [2.15, 4.873, 15.049], [2.778, 1.493, 21.688], [1.689, 1.673, 18.016], [2.776, 8.492, 21.683], [9.434, 3.309, 19.627], [5.175, 10.237, 23.692], [5.173, 6.735, 23.695], [5.403, 9.079, 14.292], [5.615, 6.823, 18.33], [1.364, 10.243, 22.17], [2.976, 1.516, 19.587], [8.027, 4.989, 21.69], [10.424, 6.739, 23.696], [4.272, 6.457, 19.617], [7.982, 6.743, 23.646], [4.532, 5.106, 17.24], [6.617, 3.237, 22.17], [8.285, 1.536, 19.62], [1.367, 3.243, 22.172], [6.98, 10.293, 16.099], [6.895, 6.764, 20.06], [8.028, 1.492, 21.689], [6.888, 10.22, 19.934], [7.985, 3.24, 23.647], [2.954, 5.014, 19.589], [4.026, 8.486, 23.268], [9.276, 8.49, 23.273], [8.212, 5.077, 19.618], [6.613, 6.736, 22.171], [9.28, 4.989, 23.274], [2.732, 6.742, 23.639], [4.031, 1.486, 23.271], [4.16, 3.283, 19.245], [0.463, 3.231, 18.292], [6.615, 10.238, 22.17], [0.248, 8.492, 21.883], [1.713, 2.255, 14.881], [6.887, 3.245, 19.938], [4.618, 8.561, 17.369], [7.228, 0.202, 12.864], [9.28, 1.492, 23.275], [0.494, 6.692, 18.399], [0.25, 1.495, 21.884], [2.777, 4.987, 21.686], [1.362, 6.741, 22.167], [9.421, 6.7, 19.844], [5.091, 2.254, 16.527], [0.248, 4.991, 21.881], [2.113, 7.311, 17.301], [8.896, 4.632, 16.256], [7.34, 2.228, 14.663], [9.512, 5.282, 17.802], [5.606, 2.431, 14.871], [9.535, 0.066, 15.156], [7.86, 3.376, 16.834], [0.311, 3.636, 13.344], [3.963, 5.11, 15.478], [2.904, 8.434, 14.707], [9.464, 7.012, 13.825], [1.491, 1.644, 13.136], [1.602, 4.857, 18.039], [10.106, 8.523, 18.208], [7.927, 8.024, 13.958], [0.451, 9.486, 14.736], [10.421, 3.64, 16.04], [9.416, 10.347, 19.771], [7.114, 9.558, 14.283], [0.016, 7.697, 15.136], [4.64, 6.646, 14.883], [4.995, 1.311, 13.688], [2.904, 8.631, 16.54], [1.44, 9.814, 16.524]]}, "structure_after_r2SCAN": {"cell_angstrom": [10.5, 10.5, 29.0], "elements": "O O O O O Si Si Si Si O Si Si O O O O O O O O Si Si O O Si Si O O O O Si O O Si Si O O Si O O Si Si Si Si O Si O O O O O O Si Si O O O Si O O O O O Si O O O O O Si O O Hf O Hf Hf Hf Hf O O O O O O O O O O O Hf O O O O O O O O O O O O O O Hf Hf Hf O O O O O Hf Hf Hf O O O O O Hf Hf Hf Hf Hf Hf O Hf O Hf Hf O O O O O Hf Hf O O Hf O O O O Ge O O Ge O O O Ti O Ti Ti O O O Ti O O Ti O O O Ti O", "tags": "011010011110010011100101011000111100001111111011100001110000000000111001221111211121211221222121121212211212212121211212122122221122111121222112111111111111111111111111", "positions_angstrom": [[1.5, 6.109, 8.635], [0.28, 1.693, 11.772], [1.051, 9.906, 10.842], [9.453, 1.032, 5.308], [10.327, 8.593, 12.778], [4.208, 8.184, 6.313], [9.647, 2.476, 6.103], [1.216, 3.747, 14.715], [0.656, 8.466, 11.392], [3.598, 9.17, 10.301], [8.216, 4.586, 9.576], [3.072, 6.487, 8.502], [7.533, 4.379, 8.004], [10.128, 5.855, 12.33], [8.498, 3.562, 5.689], [2.8, 2.696, 7.627], [1.818, 1.503, 9.664], [1.608, 4.361, 11.092], [4.482, 7.62, 12.324], [9.347, 2.106, 7.666], [7.524, 4.675, 6.418], [10.555, 4.387, 11.765], [7.769, 8.031, 7.747], [6.991, 5.186, 17.987], [6.704, 9.218, 7.777], [10.505, 6.702, 8.94], [8.794, 5.601, 14.817], [3.265, 4.152, 5.543], [8.193, 6.123, 6.033], [9.105, 8.671, 5.507], [3.122, 3.718, 11.273], [4.204, 3.314, 10.045], [9.536, 0.679, 9.74], [5.51, 3.848, 10.985], [9.963, 10.041, 5.819], [0.976, 9.902, 5.3], [5.645, 8.907, 6.592], [2.952, 1.328, 8.492], [5.306, 0.284, 11.196], [2.95, 2.37, 12.161], [4.485, 7.907, 13.902], [3.467, 7.761, 11.084], [0.518, 0.847, 10.421], [6.06, 1.118, 12.316], [9.224, 5.783, 9.26], [2.338, 2.895, 6.07], [6.292, 2.613, 11.715], [3.702, 6.601, 9.988], [4.377, 4.612, 11.952], [3.351, 7.867, 7.666], [0.69, 3.065, 5.938], [9.98, 10.101, 7.442], [4.397, 5.188, 6.181], [4.827, 10.104, 9.85], [5.95, 9.153, 9.204], [1.691, 10.378, 13.55], [5.934, 4.643, 5.978], [2.359, 10.478, 5.915], [3.961, 5.355, 7.749], [3.424, 9.337, 5.493], [2.252, 0.192, 7.547], [2.692, 1.472, 5.32], [4.458, 0.77, 8.755], [8.807, 7.499, 6.64], [10.143, 7.243, 7.503], [4.354, 6.725, 5.566], [10.443, 7.769, 10.13], [9.324, 3.87, 10.727], [6.771, 4.686, 10.366], [9.003, 0.622, 8.223], [7.481, 0.161, 7.793], [2.0, 7.636, 11.72], [4.231, 4.976, 23.129], [5.381, 3.225, 23.554], [8.621, 8.485, 19.495], [5.989, 3.364, 17.949], [8.417, 1.362, 16.057], [0.641, 10.381, 18.211], [10.63, 3.235, 23.558], [4.56, 0.429, 18.673], [7.221, 1.412, 17.894], [1.815, 3.235, 19.906], [2.938, 3.233, 23.505], [1.745, 6.511, 19.886], [5.701, 4.977, 21.74], [5.094, 3.977, 14.467], [7.266, 8.353, 17.982], [5.7, 8.478, 21.738], [10.627, 10.234, 23.553], [6.154, 10.108, 17.895], [8.185, 10.232, 23.504], [8.227, 8.482, 21.546], [5.702, 1.48, 21.735], [9.839, 1.437, 17.673], [2.936, 10.23, 23.501], [1.833, 10.411, 19.784], [2.285, 4.928, 14.917], [2.98, 1.485, 21.546], [1.882, 1.655, 17.878], [2.978, 8.484, 21.541], [9.619, 3.308, 19.482], [5.378, 10.229, 23.55], [5.375, 6.727, 23.553], [5.522, 9.102, 14.165], [5.803, 6.821, 18.181], [1.566, 10.235, 22.028], [3.164, 1.51, 19.448], [8.229, 4.981, 21.548], [10.626, 6.731, 23.554], [4.471, 6.431, 19.462], [8.184, 6.735, 23.504], [4.696, 5.071, 17.102], [6.819, 3.229, 22.028], [8.482, 1.528, 19.483], [1.569, 3.235, 22.03], [7.15, 10.288, 15.965], [7.086, 6.766, 19.909], [8.23, 1.484, 21.547], [7.082, 10.204, 19.801], [8.188, 3.232, 23.505], [3.136, 5.008, 19.451], [4.228, 8.478, 23.126], [9.479, 8.482, 23.132], [8.396, 5.079, 19.478], [6.815, 6.728, 22.029], [9.482, 4.981, 23.132], [2.934, 6.734, 23.497], [4.234, 1.478, 23.129], [4.337, 3.274, 19.127], [0.655, 3.209, 18.16], [6.817, 10.23, 22.028], [0.45, 8.484, 21.742], [1.894, 2.298, 14.782], [7.076, 3.236, 19.799], [4.795, 8.564, 17.239], [7.348, 0.211, 12.751], [9.482, 1.484, 23.133], [0.676, 6.681, 18.268], [0.452, 1.487, 21.742], [2.98, 4.979, 21.544], [1.564, 6.733, 22.025], [9.615, 6.689, 19.724], [5.266, 2.193, 16.457], [0.45, 4.983, 21.74], [2.304, 7.314, 17.2], [9.051, 4.625, 16.155], [7.461, 2.235, 14.563], [9.673, 5.304, 17.67], [5.728, 2.398, 14.796], [9.684, 0.081, 15.029], [8.038, 3.36, 16.743], [0.422, 3.648, 13.269], [4.11, 5.132, 15.366], [3.078, 8.321, 14.622], [9.56, 7.001, 13.745], [1.595, 1.612, 13.077], [1.778, 4.845, 17.899], [10.289, 8.513, 18.083], [8.015, 7.996, 13.849], [0.556, 9.46, 14.641], [10.581, 3.647, 15.928], [9.609, 10.341, 19.645], [7.241, 9.555, 14.163], [0.127, 7.668, 15.06], [4.932, 6.617, 14.772], [5.1, 1.266, 13.64], [3.08, 8.639, 16.428], [1.59, 9.79, 16.395]]}, "run_times": ["melt and quench of 2 cells with the learned potential PET-MAD, 64 runs (168 atoms): 2,078 to 5,121 s each on 4 vCPUs (AMD EPYC, Intel Xeon).", "r²SCAN relaxation, 128 runs (168 atoms): 101 to 669 s each on 16 vCPUs (AMD EPYC, Intel Xeon).", "HSE06 single point, 4 runs (168 atoms): 376 to 597 s each on 16 vCPUs (AMD EPYC)."]}